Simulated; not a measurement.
{"formula": "Zn2Mo3O8", "space_group": "P6_3mc", "property": "an insulator's quasiparticle gap, as photoemission measures it", "method": {"name": "G₀W₀, starting from the crystal as relaxed in r²SCAN+U (U = 2.7 eV on Mo)", "program": "dft", "settings": {"start": "r²SCAN"}, "as_run": ["G₀W₀ from r²SCAN, by the DFT code, on the structure that r²SCAN+U relaxed in the DFT code, with the screening's full dependence on frequency and without spin–orbit coupling or phonons."], "by_quantity": ["band gap, least direct gap: G₀W₀ from r²SCAN"], "in_general": "One step of many-body perturbation theory corrects a starting functional's band edges for screened exchange and correlation. Excitons, phonons and spin–orbit coupling, which usually lower absorption edges, are left out. Started from r²SCAN it averaged 0.1 eV above 24 simple solids' measured gaps, and started from HSE06 0.3, scattering by 0.2. From r²SCAN, shallow filled d levels left gaps too narrow, by 1.4 eV in CuCl and 0.5 in ZnO, probably partly because our basis is incomplete. The DFT code calculates the quasiparticle levels. Our own scripts extrapolate them in plane waves and k-points, interpolate the corrections onto the crystal's denser bands, and for heavy atoms may estimate spin–orbit coupling from its effect in r²SCAN."}, "caution": "Some of these results are doubtful; see the notes after them.", "structure": {"cell": {"a": 5.773, "c": 9.91}, "sites": [["Zn", "2b", "1/3", "2/3", 0], ["Zn", "2b", "1/3", "2/3", 0.4318], ["Mo", "6c", 0.1454, 0.8546, 0.6982], ["O", "2a", 0, 0, 0.0554], ["O", "2b", "1/3", "2/3", 0.8039], ["O", "6c", 0.1669, 0.8331, 0.3146], ["O", "6c", 0.4882, 0.5118, 0.5831]], "relaxed_in": "r²SCAN+U (U = 2.7 eV on Mo)", "starting_structure": "a measured one from the Crystallography Open Database"}, "values": {"band_gap_by_G₀W₀_from_r²SCAN_in_eV": 2.9, "least_direct_gap_by_G₀W₀_from_r²SCAN_in_eV": 2.93, "excess_of_the_least_direct_gap_over_the_band_gap_by_G₀W₀_from_r²SCAN_in_eV": 0.03}, "notes_on_the_results": {"notes": ["G₀W₀ from r²SCAN, by the DFT code, on the structure that r²SCAN+U relaxed in the DFT code, with the screening's full dependence on frequency and without spin–orbit coupling or phonons.", "Band gap by G₀W₀: 2.90 eV, indirect, from a point near k = (0.4, 0.2, 0) to M. At their nearest, the two edges' k-points lie 0.22 Å⁻¹ apart. The least direct gap is 2.93 eV, at M. Other k-points, in another valley or along a flat band, lie so near an edge in energy that whether the gap is direct is too close to tell. Taken at face value, the valence band is 0.02 eV lower at H than at a point near k = (0.4, 0.2, 0), and the conduction band is 0.02 eV higher at L than at M. Here k is in the reciprocal axes of the conventional cell.", "In r²SCAN, G₀W₀'s two edge states lie 1.91 eV apart. With bare exact exchange in place of r²SCAN's exchange and correlation they would lie 9.6 eV apart, so screening takes back 6.7 eV. The quasiparticles' weights Z are 0.76 at the top and 0.74 at the bottom.", "Convergence: 24 k-points, with the screening and the empty bands cut off at 100 eV, give an unconverged 2.88 eV. Extrapolating the mesh, from 8 and 24 points, changes that by −0.02 eV. Extrapolating the basis, by runs with harder PAW files and cutoffs of up to 260 eV on a coarser mesh, and by a remainder that is fitted to higher cutoffs in small cells, changes it by +0.04 eV. An edge lies between the mesh's points, where the correction is interpolated. The numerical error is about ±0.06 eV, mostly from the basis."], "on_the_method": {"caveats": ["An edge lies between the mesh's points, where the correction is interpolated. The numerical error is about ±0.06 eV, mostly from the basis."], "uncertainty_of_the_calculation": {"band gap": "0.06 eV"}}}, "run_times": {"this_calculation": ["G₀W₀@r²SCAN quasiparticle energies with their ground state, 4 runs (26 atoms): from 20 s (4 k-points, 764 bands, 100 eV screening cutoff) to 77 s (4 k-points, 1,507 bands, 165 eV screening cutoff) on 4 vCPUs (AMD EPYC), summing to 3.3 min.", "G₀W₀@r²SCAN quasiparticle energies with their ground state, 2 runs (26 atoms): 86 s (24 k-points, 764 bands, 100 eV screening cutoff) and 88 s (4 k-points, 2,853 bands, 260 eV screening cutoff) on 16 vCPUs.", "r²SCAN+U single point with band energies (26 atoms, 196 k-points, bands at 4 k-points): 35 s on 4 vCPUs (Intel Xeon 6975P-C).", "r²SCAN single point, 2 runs (26 atoms): 19 s (48 k-points) and 20 s (196 k-points) on 4 vCPUs.", "r²SCAN single point with band energies (26 atoms, 48 k-points, bands at 50 k-points): 18 s on 16 vCPUs (AMD EPYC).", "r²SCAN single point with band energies, 2 runs (26 atoms, 48 k-points): 16 s (bands at 5 k-points) and 24 s (bands at 24 k-points) on 4 vCPUs.", "r²SCAN+SOC single point with band energies (26 atoms, 48 k-points, with a search for the band edges over many further k-points): 26 s on 16 vCPUs (Intel Xeon).", "Together these used 79 vCPU-minutes."]}}